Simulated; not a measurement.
{"formula": "YbSn", "space_group": "P4/mmm", "property": "phonon-limited electrical resistivity", "method": {"name": "An attempt at harmonic phonons and their coupling to the electrons by linear response in r²SCAN, without spin–orbit coupling", "program": "dft", "known_error": "In our tests, several metals that have been made had an imaginary phonon in PBEsol, and of the 48 that didn't, three had one in r²SCAN."}, "notes": ["The remaining notes are on the crystal's structure and ground state.", "A real form can lie above another if it is made at high pressure or temperature. DFT can also misrank two forms, as r²SCAN puts rutile above anatase, and hcp Co above bcc.", "r²SCAN binds trivalent Yb too weakly, by about 0.6 eV for each Yb atom beyond its usual error, and divalent YbCl₂ by 0.4, in our tests against measurement. It also puts Yb's filled 4f levels too high, which narrows the gap of a compound of divalent Yb or closes it."], "caution": "The crystal's structure or ground state is in some doubt; see the notes after the results.", "values": {"resistivity_300K_microohm_cm": null}, "structure": {"cell": {"a": 3.461, "c": 4.408}, "sites": [["Yb", "1a", 0, 0, 0], ["Sn", "1d", 0.5, 0.5, 0.5]], "relaxed_in": "r²SCAN", "starting_structure": "a measured one from the Crystallography Open Database"}, "ground_state": {"method": "r²SCAN", "program": "dft", "energy_above_hull_meV_per_atom": 13, "magnetic_order": "none"}, "notes_on_the_results": {"notes": ["No value is given. In r²SCAN it has an imaginary harmonic phonon, of 3.9i meV at q = (0.5, 0, 0.5) in the reciprocal axes of the cell that is given. The crystal may distort, or be held by its atoms' own motion, or the functional may be wrong. A mode this small can also come from too few k-points. In that phonon, Sn has 58% of the atoms' mean square displacement and Yb 42%. That displacement is 58% in the plane of a and b and 42% along c. Of the mean square motion between Sn and its nearest neighbours (Yb and Sn), 37% is along the bonds and the rest across them. r²SCAN treats the f electrons of Yb as ordinary band electrons, which is wrong where they are nearly localised. Spin–orbit coupling is left out, which may matter with Yb.", "The remaining notes are on the crystal's structure and ground state.", "The crystal lies 13 meV per atom above another structure of this formula, one built by analogy with a form of CaSn, in space group Cmcm.", "Spin–orbit coupling takes the ground state's density of states at the Fermi level from 0.61 to 0.91 per eV per atom. So large a change may come from a sharp peak, and is then unreliable."]}, "run_times": {"this_property": ["r²SCAN single point (2 atoms, 245 k-points): 4 s on 4 vCPUs (AMD EPYC).", "r²SCAN relaxation, 2 runs (2 atoms, 4 steps): 15 s (1,600 k-points) and 18 s (3,920 k-points) on 4 vCPUs (AMD EPYC).", "r²SCAN DFPT electron–phonon coupling with its ground state, Boltzmann resistivity and Eliashberg equations, stopped early after an imaginary phonon (2 atoms, 864 k-points, 32-point q-mesh): 2.1 min on 16 vCPUs (AMD EPYC).", "Together these used 37 vCPU-minutes."]}}